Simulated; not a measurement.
{"formula": "CaInF5", "space_group": "C2/c", "property": "Seebeck coefficient against doping and temperature", "of": {"carriers": "electrons"}, "method": {"name": "Boltzmann equation at a constant relaxation time, on HSE06's bands with spin–orbit coupling, as our own script fitted them to its levels and r²SCAN's", "program": "The DFT code and BoltzTraP2 26.3.1", "known_error": "In our only tests with gaps over 1 eV in r²SCAN, on three oxides and TiCoSb, whose gaps reach 2.2 eV, it fell short of all 14 measured coefficients, typically by a third."}, "notes": ["BoltzTraP2 interpolated the bands from 158 k-points that symmetry leaves distinct, and misses further points near the edges by about 2 meV.", "Each mass is that of one parabolic band with as many electrons and the same conductivity or Seebeck coefficient.", "The values without an axis are for grains of all orientations side by side. In so low a symmetry the axes are the conductivity's principal ones, which are found anew at each doping and temperature.", "While one sign of carrier conducts, the coefficient depends on how the relaxation time changes with energy, and not on its length. The second set of values has scattering in proportion to the density of states, which in doped crystals missed measurements by more, nearly always falling short, and sometimes had the wrong sign.", "The highest power factor is sought among the dopings of 10¹⁷ to 10²¹ per cm³ that give the coefficient the carriers' own sign, and leave the Fermi level within 0.5 eV of the gap.", "Doping only moves the Fermi level in the static crystal's bands, which is crude at 10²¹ per cm³. Phonon drag and polarons are left out, and whether the crystal can be so doped or so heated isn't calculated.", "The remaining notes are on the crystal's structure and ground state.", "The gap of a halide in r²SCAN is typically 25 to 35% too narrow, by our tests."], "caution": "Some of these results are doubtful; see the notes after them.", "structure": {"cell": {"a": 9.325, "b": 6.735, "c": 7.945, "beta": 115.2}, "sites": [["Ca", "4e", 0, 0.4613, 0.25], ["In", "4a", 0, 0, 0], ["F", "4e", 0, 0.1044, 0.25], ["F", "8f", 0.0122, 0.3052, 0.9661], ["F", "8f", 0.2397, 0.025, 0.6255]], "relaxed_in": "r²SCAN", "starting_structure": "a calculated one, made by putting other elements into a structure from the Materials Project or the Crystallography Open Database and relaxing it with the learned potential PET-OMat"}, "values": {"net_doping_per_cm3": [1e+18, 1e+19, 1e+20, 1e+21], "seebeck_coefficient_microvolt_per_K": {"300 K": [-435, -242, -85, null], "600 K": [-525, -328, -147, null], "900 K": [-578, -381, -193, -60]}, "seebeck_coefficient_with_scattering_by_density_of_states_microvolt_per_K": {"300 K": [-385, -197, -57, null], "600 K": [-476, -281, -108, null], "900 K": [-527, -330, -146, -24]}, "seebeck_coefficient_by_axis_microvolt_per_K": {"best conducting": {"300 K": [-436, -243, -85, null], "600 K": [-527, -330, -150, null], "900 K": [-582, -385, -197, -69]}, "second": {"300 K": [-434, -242, -85, null], "600 K": [-524, -328, -147, null], "900 K": [-577, -380, -192, -56]}, "third": {"300 K": [-434, -241, -84, null], "600 K": [-523, -326, -145, null], "900 K": [-575, -377, -189, -50]}}, "conductivity_over_relaxation_time_1e18_per_ohm_m_s": {"300 K": [0.044, 0.44, 4.2, null], "600 K": [0.043, 0.42, 4.1, null], "900 K": [0.041, 0.41, 4.0, 34]}, "conductivity_over_relaxation_time_by_axis_1e18_per_ohm_m_s": {"best conducting": {"300 K": [0.045, 0.45, 4.5, null], "600 K": [0.045, 0.45, 4.4, null], "900 K": [0.044, 0.44, 4.3, 41]}, "second": {"300 K": [0.043, 0.43, 4.2, null], "600 K": [0.042, 0.42, 4.1, null], "900 K": [0.041, 0.41, 4.0, 33]}, "third": {"300 K": [0.042, 0.42, 4.1, null], "600 K": [0.041, 0.41, 3.9, null], "900 K": [0.039, 0.39, 3.8, 29]}}, "fermi_level_above_the_conduction_band_bottom_eV": {"300 K": [-0.06, 0.0, 0.12, null], "600 K": [-0.19, -0.06, 0.1, null], "900 K": [-0.33, -0.15, 0.07, 0.5]}, "conductivity_mass_in_electron_masses": {"300 K": [0.64, 0.65, 0.66, null], "600 K": [0.66, 0.66, 0.68, null], "900 K": [0.68, 0.68, 0.7, 0.82]}, "seebeck_mass_in_electron_masses": {"300 K": [0.63, 0.63, 0.64, null], "600 K": [0.64, 0.64, 0.64, null], "900 K": [0.64, 0.64, 0.65, 0.67]}, "highest_power_factor_over_relaxation_time_1e10_W_per_m_K2_s": {"300 K": 3.3, "600 K": 9.1, "900 K": 16}, "doping_at_that_power_factor_per_cm3": {"300 K": 4e+19, "600 K": 1e+20, "900 K": 2e+20}, "seebeck_coefficient_at_that_power_factor_microvolt_per_K": {"300 K": -131, "600 K": -135, "900 K": -136}, "gap_of_these_bands_eV": 7.37}, "ground_state": {"method": "r²SCAN", "program": "dft", "energy_above_hull_meV_per_atom": 32, "magnetic_order": "none"}, "notes_on_the_results": {"notes": ["The bands are r²SCAN's, corrected by a fit to HSE06's own levels at 50 k-points. Near the edges the fit misses a point that is left out of it by about 14 meV, on average.", "The bands have a gap of 7.37 eV, against a gap of 5.95 eV in r²SCAN with spin–orbit coupling.", "Within 0.3 eV of their bottom, the conduction bands have minima at Γ (one valley). Near the valence band's top the fit misses one of HSE06's own levels by 55 meV.", "A null Seebeck coefficient at one doping is where the Fermi level would lie over 0.5 eV beyond the gap, which wasn't calculated."]}, "run_times": {"this_property": ["r²SCAN+SOC single point with band energies, 5 runs (14 atoms, 48 k-points): from 9 s (bands at 5 k-points) to 32 s (bands at 62 k-points) on 16 vCPUs (AMD EPYC), summing to 1.7 min.", "Gaussian-process model of a hybrid's correction to the bands, 4 runs: 1 to 2 s each on 4 vCPUs (AMD EPYC), summing to 7 s.", "HSE06+SOC single point with band energies, 3 runs (14 atoms, 18 k-points, light settings): from 73 s (bands at 12 k-points) to 2.4 min (bands at 18 k-points) on 16 vCPUs (AMD EPYC), summing to 5.0 min.", "BoltzTraP2, band interpolation and Boltzmann transport (14 atoms, 19 bands, 158 irreducible k-points): 11 s on 4 vCPUs (AMD EPYC).", "BoltzTraP2, band interpolation and search for valleys (14 atoms, 19 bands, 158 irreducible k-points): 5 s on 4 vCPUs (AMD EPYC).", "Together these used 1.8 vCPU-hours."]}}